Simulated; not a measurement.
{"formula": "PdTe2O5", "space_group": "C2/c", "property": "surface energy and band edges", "of": {"face": "(1 0 0)", "termination": "Te, with 2 O at 0.24 Å beneath it as cut"}, "method": {"name": "r²SCAN+rVV10 on a slab, with HSE06 for the band edges that are marked so", "program": "dft", "known_error": "In our tests on ten faces, ionisation energies were on average 0.4 eV off in HSE06 and 0.8 in r²SCAN, and up to 1.1 and 1.7 too low (MgO), and seven faces' affinities 0.3 and 0.4 eV off on average, and up to 0.9 and 1.2; the surface energy is untested."}, "notes": ["The band edges are the crystal's own, and leave out the face's states in the gap.", "Layers, chains or molecules can stay where the learned potential left them, with forces under the limit, so the outer atoms' moves are unsure.", "The cut breaks no bond between nearest neighbours.", "The slab is bare and stoichiometric. A learned potential (PET-OMat) chose its cut and starting positions, from which r²SCAN+rVV10 relaxed it, with its middle held. A reconstruction may have been missed.", "The values leave out spin–orbit coupling."], "caution": "The crystal's structure or ground state is in some doubt; see the notes after the results.", "structure": {"cell": {"a": 12.422, "b": 5.406, "c": 7.456, "beta": 111.59}, "sites": [["Pd", "4a", 0, 0, 0], ["Te", "8f", 0.1546, 0.4616, 0.3411], ["O", "4e", 0, 0.5896, 0.25], ["O", "8f", 0.1307, 0.2402, 0.1363], ["O", "8f", 0.1368, 0.2312, 0.5223]], "relaxed_in": "r²SCAN+rVV10", "starting_structure": "a calculated one from the Open Quantum Materials Database", "slab": {"atoms": 48, "thickness_A": 17.3, "surface_cell": {"a": 5.41, "b": 7.46, "gamma": 90.0}}}, "values": {"surface_energy_J_per_m2": 0.34, "ionisation_energy_eV": 4.82, "electron_affinity_eV": 3.77, "ionisation_energy_hse06_eV": 5.78, "electron_affinity_hse06_eV": 3.2, "gap_at_face_eV": 0.91, "filled_surface_states_above_valence_top_eV": 0.14, "tensile_surface_stress_averaged_over_directions_N_per_m": 0.1, "outer_atoms_move_out_from_slab_middle_A": {"Te": -0.06}}, "ground_state": {"method": "r²SCAN+rVV10", "program": "dft", "energy_above_hull_meV_per_atom": 72, "magnetic_order": "none"}, "notes_on_the_results": {"notes": ["The remaining notes are on the crystal's structure and ground state.", "In our tests on compounds of Rh, Ir, Pd, Pt or Au with oxygen or a halogen, so narrow a gap in r²SCAN+rVV10 was typically 45 to 65% narrower than HSE06's, which may itself be too wide."]}, "run_times": {"this_property": ["The learned potential PET-OMat, first guess at the structure, which DFT may not use (16 atoms): 7 s on 4 vCPUs (AMD EPYC).", "The learned potential PET-OMat, screening and relaxations of candidate slabs, 3 runs (at most 128 atoms): from 2.5 min (1 face) to 8.4 min (14 faces) on 16 vCPUs, summing to 14 min.", "r²SCAN+rVV10 relaxation in a fixed cell, 6 runs (cell with vacuum): from 13 s (32 atoms, 9 k-points, 6 steps) to 3.4 min (96 atoms, 8 k-points, 10 steps) on 16 vCPUs, summing to 7.5 min.", "r²SCAN+rVV10 single point, 10 runs: from 11 s (16 atoms, 140 k-points) to 1.8 min (96 atoms, 15 k-points, cell with vacuum) on 16 vCPUs, summing to 5.4 min.", "r²SCAN+rVV10 single point, 2 runs: 8 s (16 atoms, 60 k-points) and 12 s (32 atoms, 6 k-points, cell with vacuum) on 4 vCPUs (AMD EPYC).", "r²SCAN+rVV10 single point with band energies, 3 runs (cell with vacuum): from 34 s (48 atoms, 12 k-points, bands at 22 k-points) to 3.5 min (80 atoms, 20 k-points, bands at 20 k-points) on 16 vCPUs (Intel Xeon), summing to 6.5 min.", "r²SCAN+rVV10 single point with band energies, 2 runs (16 atoms, bands at 1 k-point): 6 s (36 k-points) and 7 s (60 k-points) on 4 vCPUs (AMD EPYC).", "HSE06 single point with band energies (16 atoms, 60 k-points, bands at 1 k-point): 29 s on 16 vCPUs (Intel Xeon).", "HSE06 single point, 3 runs (cell with vacuum): from 25 s (32 atoms, 6 k-points) to 1.9 min (64 atoms, 6 k-points) on 16 vCPUs (AMD EPYC), summing to 3.7 min.", "Together these used 10 vCPU-hours.", "These runs were for 3 cuts of its faces together."]}}